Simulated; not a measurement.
{"formula": "La3TiBi5", "space_group": "P6_3/mcm", "property": "optical response and colour of a metal", "method": {"name": "r²SCAN+rVV10", "program": "dft", "known_error": "In our tests on 21 metals, its reflectance near 633 nm missed the measured one by 4 percentage points in the median, but by 19 to 28 in copper, TiN and AuAl₂, and in an earlier test by 38 in VN."}, "notes": ["The spectrum is that of independent particles, without local fields or spin–orbit coupling. The free electrons' damping isn't calculated, but taken as 0.1 eV. The transitions between bands are smeared by 0.1 eV, and their lifetimes, which would smooth peaks and dips, are left out.", "A reflectance is a flat surface's at normal incidence, and the colour is that of its mirror reflection in daylight. They and ε are means over polarisations. The film is free-standing and has that mean ε, and the sunlight is AM1.5G. The sphere is far smaller than the wavelength, and a value for a range is a mean over photon energy. The dip is the lowest clear local minimum from 390 to 750 nm, and its place is only rough.", "r²SCAN+rVV10 misplaces the f levels of La, so the transitions from or to them are unreliable.", "The lowest plasmon is taken as the first energy at which ε₁ rises through zero with an ε₂ under 2, or under 5 if that zero is sharp. The strongest peak of energy loss can lie far higher. Over 8 eV ε₁ often grazes zero, so the plasmon can be many eV wide, and another zero could have counted. Its energy hasn't been tested against measurement."], "values": {"unscreened_plasma_energy_of_free_electrons_eV": 3.08, "least_unscreened_plasma_energy_over_polarisations_eV": 1.95, "polarisation_of_plasmon_and_onset": "along c", "lowest_plasmon_eV": 13.26, "interband_onset_eV": null, "reflectance_percent": {"450 nm": 53, "550 nm": 49, "633 nm": 51, "650 nm": 52}, "permittivity_at_633_nm": {"ε1": 4.3, "ε2": 19}, "dip_in_reflectance": {"wavelength_nm": 580, "reflectance_percent": 47}, "interband_ε2": {"0.5 eV": 29, "0.75 eV": 35, "1 eV": 21, "1.25 eV": 19, "1.5 eV": 23, "2 eV": 18, "3 eV": 15, "5 eV": 8.9}, "colour_CIELAB": {"L*": 75, "a*": 2, "b*": -3, "C*": 4}, "sunlight_absorbed_by_an_opaque_piece_percent": 48, "daylight_through_a_10_nm_film_percent": 24, "width_of_hyperbolic_range_eV": 0.0, "absorption_of_a_small_sphere_in_water_um2_per_um3": {"400 to 700 nm": 13, "700 to 1350 nm": 4.7}, "mean_interband_ε2_from_800_to_2500_nm": 25}, "structure": {"cell": {"a": 9.751, "c": 6.455}, "sites": [["La", "6g", 0.3813, 0, 0.25], ["Ti", "2b", 0, 0, 0], ["Bi", "4d", "1/3", "2/3", 0], ["Bi", "6g", 0.7496, 0, 0.25]], "relaxed_in": "r²SCAN+rVV10", "starting_structure": "a measured one from the Crystallography Open Database"}, "ground_state": {"method": "r²SCAN+rVV10", "program": "dft", "energy_above_hull_meV_per_atom": 0, "magnetic_order": "none"}, "notes_on_the_results": {"notes": ["The DFT code found the electrons' ground state again for the spectrum, with its own PAW datasets, at the structure that an earlier build had relaxed. The spectrum's ε₁ includes, at each photon energy, the part from the empty bands above those that are summed, and from the atoms' cores where their datasets allow that.", "The free electrons' plasma energy is 3.08 eV (2.0 across c and 4.6 along c). The plasmon is given for light polarised along c, where the crystal conducts best. That polarisation's ε₁ first rises through zero at 1.29 eV, but with an ε₂ of 23 that is too damped to count as a plasmon. The lowest zero that is sharp, or has little loss, is the plasmon at 13.26 eV.", "For light polarised along c, the ε₂ of the transitions between bands is already over 1 at 0.3 eV, the lowest energy that is looked at, so no onset is given. A clear window, in which it stays under 1 just above the plasmon, is looked for only where the plasmon lies under 5 eV.", "At 633 nm, by axis, ε is 8.3 + 20i across c and −3.5 + 17i along c. Depending on the polarisation, it reflects 49% across c and 55% along c, a contrast of 6 points.", "The absorption of a small sphere of it in water has no strong, clear peak between 0.5 and 5 eV, but rises to 60 μm² per μm³ by 5 eV. The sphere's plasmon needs ε₁ near −3.5 and a small ε₂.", "From 2.40 eV to 3.61 eV, ε₁ is negative for one polarisation and positive for another, and that is the widest of several such stretches. But to count as hyperbolic it has to be larger in size than ε₂ in both, and no such range is 0.05 eV wide. Within that stretch it comes nearest at 2.56 eV, where ε is 9.1 + 19i across c and −3.8 + 17i along c.", "ε₁ only grazes zero at the plasmon of 13.26 eV, so a small change in ε₁ would remove that crossing. At energies just above the plasmon it stays under 0.04, and it turns negative again at 13.46 eV. Its widest positive stretch after that is from 14.34 eV to 20.39 eV."]}, "run_times": {"this_property": ["r²SCAN+rVV10 single point with independent-particle optics (18 atoms, 175 k-points, 227 empty bands, k·p interpolation between the k-points): 2.6 min on 16 vCPUs (Intel Xeon)."]}}